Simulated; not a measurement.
{"formula": "RbNdO2", "space_group": "R-3m", "property": "large polarons", "method": {"name": "r²SCAN, by Fröhlich's model and Feynman's solution of it, from the band masses, the Born charges and the vibrations at Γ", "program": "our DFT code", "known_error": "In our tests on six simple semiconductors and halides, the electrons' coupling lay within 20% of the value that follows from measurements in five (listed by Devreese, arXiv:cond-mat/0004497) and was half of it in CuCl (whose measured phonon we took from memory), and holes, edges of d or f bands and compounds of Pb, Bi or Po weren't tested; none of those tests used our PAW files with 4f in the core."}, "notes": ["With 4f held in the core, the band edges are those of the other electrons, and the real crystal may have a 4f level between them.", "Masses are in electron masses, at the polar phonons' energy from each band edge, and α is the Fröhlich coupling. The model leaves out short-range forces, which can trap a carrier whatever its α.", "Here k is in the reciprocal vectors of the cell that is given.", "The remaining notes are on the crystal's structure and ground state.", "Nd is calculated as trivalent, with its 4f electrons held in the core, so their moment and levels are left out. Its PAW file is pslibrary's, regenerated with an added f projector that was set by agreement with VASP.", "The gap in r²SCAN is usually too narrow, but the 4f levels that are left out, above all Pr's and Tb's, can really lie inside a wide gap, and make the real one narrower still."], "structure": {"cell": {"a": 3.647, "c": 19.679}, "sites": [["Rb", "3a", 0, 0, 0], ["Nd", "3b", 0, 0, 0.5], ["O", "6c", 0, 0, 0.2275]], "relaxed_in": "r²SCAN", "starting_structure": "a measured one from the Crystallography Open Database"}, "values": {"electron_frohlich_coupling": 2.74, "electron_polaron_binding_meV": 159, "electron_polaron_mass_m_e": 1.1, "hole_frohlich_coupling": null, "hole_polaron_binding_meV": null, "hole_polaron_mass_m_e": null, "mean_longitudinal_polar_phonon_meV": 56}, "ground_state": {"method": "r²SCAN", "program": "our DFT code", "energy_above_hull_meV_per_atom": 0, "magnetic_order_without_4f_moments": "none"}, "notes_on_the_results": {"notes": ["ε∞ is 3.58 and ε₀ is 16.9, and 1/ε∞ − 1/ε₀, as a mean over directions, is 0.219. The longitudinal polar modes that screen most lie at about 59 meV.", "Electrons, at the zone-boundary point k = (0, 0.5, 1): the conductivity mass is 0.61, and α uses ⟨√m⟩² = 0.64. Summed over the polar modes, α is 2.74, and with a mean phonon of 56 meV the length √(ħ/2mω) is 10.3 Å. The polaron is bound by 159 meV, and its mass is 1.1.", "Holes, at Γ: the conductivity mass is 1.8, and α uses ⟨√m⟩² = 1.9, over 2 bands. Summed over the polar modes, α is 4.75, and with a mean phonon of 55 meV the length √(ħ/2mω) is 6.1 Å. The polaron is bound by 282 meV, and its mass is 9.6. With the band's anisotropy, the coupling is taken to add to the polaron's mass as α = 5.58 would in a round band. The bands' mixing, which is left out, would make the polaron heavier. By direction and band, the masses run from about 0.50 to 6.2 or more, so one mass stands for them only roughly. The polaron's mass is unsure, since at so strong a coupling it rises steeply with any error in α, and the carrier may trap itself. None of these numbers for the holes counts as a value, since in r²SCAN another valley at a point near k = (0.28, 0.02, 1.01), or a flat stretch of the band, lies within 0.05 eV of their edge, and the model leaves that out."]}, "run_times": {"this_property": ["Our DFT code, r²SCAN DFPT Γ-point phonons, permittivity and Born charges with their ground state (4 atoms, 196 k-points, 256-point k-mesh for the field's response in a reduced basis, 672-point k-mesh for the sum of the electric susceptibility): 3.3 min on 4 vCPUs (Intel Xeon).", "Our DFT code, r²SCAN single point with band energies, 5 runs (4 atoms, 196 k-points): from 4 s (bands at 28 k-points) to 9 s (bands at 98 k-points) on 4 vCPUs (Intel Xeon), summing to 32 s.", "Together these used 15 vCPU-minutes."]}}